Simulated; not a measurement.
{"formula": "Eu2O2S", "space_group": "P-3m1", "property": "relaxed structure and formation energy", "method": {"name": "r²SCAN", "program": "dft", "known_error": "On oxides and halides in our tests, it missed measured formation enthalpies by 0.07 eV per atom and volumes by 1% on average. Its competing phases and elements may have used any of our builds. Put on one zero, their energies agreed within 0.13 meV per atom in nine of ten, but about one magnetic run in fifty ended in another state."}, "notes": ["A learned potential took the relaxation's first steps, and DFT finished it. No distortion of lower symmetry was looked for, except any that an order of spins or orbitals brings, so the crystal may be unstable against one.", "The hull is built from a list of measured and predicted phases of these elements, in the same method. Most of those were relaxed by a learned potential and then loosely by DFT, which in a few left the potential's cell as it was.", "The states at the Fermi level are averaged over about 0.1 eV.", "r²SCAN can make the volume of a compound of divalent Eu 5% too small. It also binds trivalent Eu too weakly, by about 0.6 eV for each Eu atom beyond its usual error, in our test against measurement.", "r²SCAN can choose the wrong magnetic order in a metal."], "caution": "Some of these results are doubtful; see the notes after them.", "values": {"formation_energy_eV_per_atom": -2.841, "energy_above_hull_meV_per_atom": 0, "cohesive_energy_eV_per_atom": 5.44, "band_gap_eV": 0.0, "states_at_fermi_level_per_eV_per_atom": 0.55, "unenhanced_sommerfeld_coefficient_mJ_per_K2_per_mol_of_atoms": 1.29, "density_g_per_cm3": 6.95, "volume_Å3_per_atom": 17.58, "magnetic_order": "ferromagnetic", "kind_of_order_is_decided_in_this_method": true, "net_moment_μB_per_formula_unit": 12.0, "dimensions_of_bonding": 3, "is_polar": false, "nearest_neighbours_Å": {"Eu–O": 2.32, "Eu–S": 2.94}, "neighbours": {"Eu": "4 O (3 at 2.32 and 1 at 2.34 Å) and 3 S at 2.94 Å", "O": "4 Eu (3 at 2.32 and 1 at 2.34 Å)", "S": "6 Eu at 2.94 Å"}, "shortest_distances_of_other_pairs_Å": {"Eu–Eu": 3.69}, "lowest_mixture_of_other_formulas": [{"formula": "Eu2O3", "space_group": "Ia-3", "share_of_atoms": 0.621, "formation_energy_eV_per_atom": -3.137}, {"formula": "Eu3S4", "space_group": "I-43d", "share_of_atoms": 0.338, "formation_energy_eV_per_atom": -2.19, "structure_is_from": "the Materials Project"}, {"formula": "EuSO4", "space_group": "Pnma", "share_of_atoms": 0.041, "formation_energy_eV_per_atom": -2.354, "structure_is_from": "the Materials Project"}], "energy_above_that_mixture_meV_per_atom": -56}, "measured": ["Measured: density 7.04 g/cm³ (hexagonal)."], "structure": {"cell": {"a": 3.886, "c": 6.721}, "sites": [["Eu", "2d", "1/3", "2/3", 0.2817], ["O", "2d", "1/3", "2/3", 0.6293], ["S", "1a", 0, 0, 0]], "relaxed_in": "r²SCAN", "before_relaxation": {"source": "a calculated one from the Materials Project", "space_group": "P-3m1", "cell": {"a": 3.905, "c": 6.749}, "sites": [["Eu", "2d", "1/3", "2/3", 0.2821], ["O", "2d", "1/3", "2/3", 0.6302], ["S", "1a", 0, 0, 0]]}}, "notes_on_the_results": {"notes": ["Through its 4 O and 3 S, Eu shares edges with 12 Eu, and corners with 3 Eu.", "The formation energy is relative to distorted bcc Eu (antiferromagnetic in r²SCAN), O₂ molecules and orthorhombic S₈.", "Learned potentials relaxed some other structures of this formula and put them higher, and DFT didn't calculate them. The nearest is in space group I4/mmm, and is estimated to lie about 115 meV per atom higher.", "The relaxed crystal is itself among the listed phases, one from the Materials Project, and the Materials Project or the COD lists a sample in its space group.", "Its Eu has a moment of about 6 μB, which marks it as trivalent, or nearly so. The real trivalent ion has no moment in its ground state, since its orbital moment, which is left out here, cancels its spin. r²SCAN also puts its one empty majority-spin 4f level at or just above the Fermi level, which closes any real gap or makes it far too narrow.", "It has no gap, as the valence and conduction bands overlap, by at least 0.28 eV. r²SCAN puts europium's filled 4f states too high, which often closes a gap, and then makes its magnetic order unreliable. In that functional the crystal's electrons nearly fill whole bands, so the real one may well be a semiconductor."]}, "run_times": {"relaxation_and_ground_state": ["r²SCAN single point, 6 runs (spin-polarised): from 7 s (5 atoms, 144 k-points) to 28 s (5 atoms, 1,352 k-points) on 4 vCPUs (AMD EPYC), summing to 91 s.", "r²SCAN single point, 5 runs (10 atoms, spin-polarised): from 9 s to 15 s (both of those: 288 k-points, light settings) on 16 vCPUs (AMD EPYC), summing to 58 s.", "r²SCAN relaxation, 2 runs (spin-polarised): 9 s (5 atoms, 450 k-points, 5 steps) and 15 s (10 atoms, 676 k-points, 4 steps) on 16 vCPUs (AMD EPYC).", "r²SCAN single point with band energies (5 atoms, 1,352 k-points, bands at 320 k-points, spin-polarised): 12 s on 16 vCPUs (AMD EPYC).", "r²SCAN single point with band energies (5 atoms, 1,352 k-points, bands at 9 k-points, spin-polarised): 21 s on 4 vCPUs (AMD EPYC).", "Together these used 33 vCPU-minutes."]}}